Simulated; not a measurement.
{"material": "amorphous SnSrO₃ on GaN", "family": "amorphous insulators on GaN and silicon carbide", "design": {"channel": "GaN", "host": "Sr", "guest": "Sn", "share": 0.5, "nitrogen": 0}, "what": "one cell of amorphous SnSrO₃", "formula": "Sn21Sr21O63", "method": "Quenched from the melt with the learned potential PET-MAD, which also gave the vibrations, and relaxed with its cell in r²SCAN (our DFT code). The gap with vibrations is from one snapshot, so its difference from the gap at rest is noisy. A gap is at Γ. It passes over one filled level for every 20 anions, and up to as many empty ones that are spread over fewer than ten atoms. The optical permittivity is from r²SCAN in VASP.", "check_against_measurements": {"summary": "Barriers for holes were compared with 18 photoemission values from three groups, mostly of simple oxides on GaN. A change of insulator within one group's values was 0.63 eV off, against 1.03 eV for predicting no change, but among the metal oxides alone it was hardly better than predicting no change. Barriers for electrons failed the same check (1.6 eV off, no better than no change), and oxynitrides, the interface's own dipole and the other properties are unchecked.", "properties": {"barrier for holes": {"bar": "missed, with an error in a change of 0.63 eV, where 0.5 was allowed and predicting no change gives 1.03", "least_change_taken_as_resolved": "0.65 eV"}}, "failed": {"barrier for electrons": "an error in a change of 1.63 eV, against a bar of 0.50 and 1.60 for predicting no change"}}, "known_limit": "Against 12 measured cases on GaN and SiC, ten of this method's conduction edges were within about 0.8 eV, as often high as low. MgO's was about 3 eV too low, and that of an oxide of Al and Ti 1.5 eV too high. So a change in the barrier for electrons between insulators was no better than predicting none.", "caveats": ["By our own rule, a cell is partly crystallised if its cations' strongest Bragg peak is over half a perfect crystal's. Glassy ones have 0.15 to 0.4 of it, and some lie between.", "The hybrid's gaps of these glasses can miss those of real films by about 2 eV either way. Silica's is 9.9 eV against a measured 8.9 (Afanas'ev and Stesmans, 2000), and MgO's barriers on GaN are 2.3 eV for holes and 0.1 for electrons, against a measured 1.2 and 2.8 (Supardan and colleagues, 2019)."], "quench_ps": 13.8, "partly_crystallised": false, "density_g_cm3": 5.143, "optical_permittivity_zz": 3.416, "gap_ev": {"r2scan": 2.409, "hse06": 3.446, "dielectric_dependent_pbe0": 4.579, "dielectric_dependent_pbe0_with_vibrations": 4.422}, "cations": {"Sn": {"anions_around": 5.143, "median_bond_angstrom": 2.045}, "Sr": {"anions_around": 6.524, "median_bond_angstrom": 2.556}}, "largest_force_left_ev_angstrom": 0.022, "structure_from_learned_potential": {"lattice_angstrom": [[12.076, 0.0, 0.0], [0.0, 12.076, 0.0], [0.0, 0.0, 12.076]], "sites_fractional": [["Sn", 0.2645, 0.8978, 0.6642], ["O", 0.7519, 0.561, 0.4886], ["Sn", 0.232, 0.3702, 0.7428], ["Sr", 0.2656, 0.8383, 0.3432], ["Sn", 0.9131, 0.7158, 0.9144], ["Sr", 0.6097, 0.4526, 0.1069], ["O", 0.0825, 0.6383, 0.1118], ["Sr", 0.7681, 0.5165, 0.7009], ["Sr", 0.172, 0.6299, 0.6856], ["O", 0.8902, 0.8254, 0.7817], ["Sr", 0.2276, 0.1012, 0.8559], ["O", 0.6992, 0.3373, 0.7755], ["O", 0.2218, 0.8846, 0.8351], ["O", 0.9284, 0.9887, 0.337], ["O", 0.1618, 0.137, 0.0477], ["O", 0.1606, 0.0487, 0.3654], ["O", 0.7938, 0.0193, 0.7029], ["Sn", 0.821, 0.3337, 0.9025], ["O", 0.182, 0.9185, 0.1692], ["O", 0.3093, 0.6742, 0.2189], ["Sr", 0.4663, 0.2554, 0.3132], ["Sn", 0.4371, 0.5195, 0.8173], ["O", 0.5979, 0.05, 0.0887], ["Sn", 0.5748, 0.1922, 0.991], ["Sn", 0.7284, 0.1765, 0.7231], ["O", 0.7117, 0.2885, 0.017], ["Sr", 0.5263, 0.4999, 0.4802], ["O", 0.5159, 0.5596, 0.6752], ["O", 0.3661, 0.0172, 0.7172], ["O", 0.7728, 0.6256, 0.8837], ["O", 0.2704, 0.5329, 0.8282], ["O", 0.9003, 0.0625, 0.0902], ["Sr", 0.2278, 0.7753, 0.0248], ["O", 0.1058, 0.8134, 0.6583], ["Sn", 0.227, 0.1076, 0.5211], ["O", 0.6127, 0.1544, 0.6003], ["Sr", 0.0068, 0.1826, 0.6846], ["Sr", 0.9939, 0.8619, 0.4881], ["Sn", 0.3399, 0.5225, 0.2725], ["O", 0.4585, 0.9169, 0.2907], ["O", 0.621, 0.1088, 0.3698], ["O", 0.0455, 0.6495, 0.85], ["Sn", 0.4533, 0.9926, 0.1474], ["Sn", 0.5151, 0.7275, 0.661], ["O", 0.4781, 0.4594, 0.9595], ["Sn", 0.1957, 0.0777, 0.2034], ["O", 0.5043, 0.522, 0.269], ["O", 0.8626, 0.1909, 0.8327], ["Sn", 0.7783, 0.6784, 0.1827], ["O", 0.8438, 0.2143, 0.3524], ["O", 0.913, 0.7221, 0.2715], ["O", 0.327, 0.5035, 0.4339], ["O", 0.4233, 0.1561, 0.9266], ["Sr", 0.492, 0.9535, 0.8585], ["Sr", 0.4451, 0.1961, 0.6958], ["O", 0.8272, 0.7729, 0.052], ["O", 0.2266, 0.215, 0.6737], ["O", 0.6259, 0.6752, 0.0866], ["Sr", 0.7507, 0.0598, 0.234], ["Sr", 0.1648, 0.3907, 0.4445], ["Sr", 0.9826, 0.8799, 0.159], ["O", 0.1292, 0.0179, 0.6178], ["O", 0.5427, 0.718, 0.4887], ["O", 0.1089, 0.7316, 0.387], ["Sr", 0.334, 0.3117, 0.0352], ["Sn", 0.7083, 0.2086, 0.4685], ["O", 0.6388, 0.3459, 0.4163], ["O", 0.8236, 0.2294, 0.5884], ["O", 0.6909, 0.7061, 0.6672], ["O", 0.1806, 0.3148, 0.8877], ["O", 0.4146, 0.8788, 0.0403], ["Sn", 0.7098, 0.7161, 0.4738], ["O", 0.3537, 0.119, 0.1904], ["Sn", 0.0559, 0.8853, 0.8028], ["Sn", 0.0046, 0.1831, 0.0671], ["O", 0.9092, 0.4498, 0.8353], ["Sn", 0.9916, 0.1344, 0.3689], ["O", 0.7956, 0.844, 0.5309], ["Sn", 0.646, 0.7179, 0.9307], ["O", 0.7849, 0.5191, 0.1858], ["O", 0.0625, 0.1909, 0.2277], ["O", 0.3658, 0.1787, 0.4761], ["Sr", 0.8305, 0.4311, 0.3533], ["O", 0.9494, 0.3254, 0.0246], ["O", 0.0292, 0.0424, 0.8334], ["Sr", 0.8319, 0.0045, 0.9078], ["O", 0.133, 0.4409, 0.6362], ["O", 0.3058, 0.9431, 0.508], ["O", 0.5148, 0.2745, 0.1215], ["O", 0.5051, 0.6946, 0.8455], ["Sr", 0.5069, 0.7281, 0.2368], ["O", 0.3967, 0.3789, 0.7305], ["O", 0.6805, 0.8638, 0.8672], ["Sn", 0.0524, 0.6297, 0.2723], ["O", 0.6336, 0.1137, 0.8518], ["O", 0.569, 0.8887, 0.6642], ["Sn", 0.7386, 0.8658, 0.6948], ["O", 0.0185, 0.8434, 0.9622], ["O", 0.0262, 0.4864, 0.3405], ["O", 0.2858, 0.38, 0.2198], ["Sr", 0.5041, 0.9915, 0.4899], ["O", 0.6932, 0.7503, 0.3082], ["O", 0.3492, 0.751, 0.6619], ["Sr", 0.0713, 0.4806, 0.9556], ["O", 0.0765, 0.209, 0.4868]]}, "structure_after_r2scan": {"lattice_angstrom": [[12.323, -0.06, 0.186], [-0.06, 12.315, 0.014], [0.186, 0.014, 11.365]], "sites_fractional": [["Sn", 0.2957, 0.8905, 0.6749], ["O", 0.7583, 0.5507, 0.4765], ["Sn", 0.2324, 0.3854, 0.7435], ["Sr", 0.2622, 0.8315, 0.3612], ["Sn", 0.9359, 0.7283, 0.8873], ["Sr", 0.6025, 0.4547, 0.0964], ["O", 0.0666, 0.6641, 0.126], ["Sr", 0.7706, 0.4906, 0.6934], ["Sr", 0.1647, 0.6273, 0.632], ["O", 0.9128, 0.8464, 0.7563], ["Sr", 0.2554, 0.1068, 0.8688], ["O", 0.6655, 0.3028, 0.8476], ["O", 0.2343, 0.9124, 0.8436], ["O", 0.9104, 0.9883, 0.3542], ["O", 0.1868, 0.1452, 0.062], ["O", 0.1337, 0.0388, 0.3896], ["O", 0.7924, 0.0195, 0.6766], ["Sn", 0.8175, 0.3031, 0.9357], ["O", 0.1762, 0.9189, 0.1829], ["O", 0.304, 0.682, 0.2151], ["Sr", 0.4558, 0.2543, 0.3118], ["Sn", 0.429, 0.5339, 0.8134], ["O", 0.5806, 0.0536, 0.0967], ["Sn", 0.579, 0.195, 0.9852], ["Sn", 0.7219, 0.1635, 0.7316], ["O", 0.7236, 0.2456, 0.0678], ["Sr", 0.5334, 0.5084, 0.4635], ["O", 0.5265, 0.5531, 0.6707], ["O", 0.3978, 0.0111, 0.7143], ["O", 0.8083, 0.6215, 0.8745], ["O", 0.2722, 0.5527, 0.7864], ["O", 0.9111, 0.0455, 0.0939], ["Sr", 0.2236, 0.781, 0.0293], ["O", 0.1414, 0.8239, 0.6627], ["Sn", 0.2002, 0.1138, 0.539], ["O", 0.6049, 0.1513, 0.6085], ["Sr", 0.0083, 0.2405, 0.7117], ["Sr", 0.9958, 0.8829, 0.5159], ["Sn", 0.3354, 0.536, 0.2747], ["O", 0.4545, 0.8977, 0.3067], ["O", 0.6097, 0.1165, 0.3693], ["O", 0.0449, 0.6289, 0.8294], ["Sn", 0.4479, 0.9873, 0.1653], ["Sn", 0.5337, 0.7208, 0.646], ["O", 0.4502, 0.4934, 0.9746], ["Sn", 0.191, 0.0746, 0.2231], ["O", 0.4961, 0.5362, 0.2561], ["O", 0.8543, 0.1757, 0.8347], ["Sn", 0.7828, 0.6659, 0.1456], ["O", 0.8356, 0.2165, 0.363], ["O", 0.8842, 0.6926, 0.2954], ["O", 0.3122, 0.5253, 0.4466], ["O", 0.4351, 0.1686, 0.9106], ["Sr", 0.5125, 0.9438, 0.8663], ["Sr", 0.4353, 0.2046, 0.6879], ["O", 0.8537, 0.7765, 0.0421], ["O", 0.2241, 0.2146, 0.6904], ["O", 0.6405, 0.6601, 0.0484], ["Sr", 0.747, 0.0919, 0.2142], ["Sr", 0.1732, 0.371, 0.425], ["Sr", 0.9778, 0.8746, 0.1743], ["O", 0.0839, 0.0338, 0.6486], ["O", 0.5789, 0.7056, 0.4752], ["O", 0.0946, 0.7305, 0.4134], ["Sr", 0.3324, 0.3286, 0.0286], ["Sn", 0.6942, 0.2186, 0.4703], ["O", 0.6268, 0.3481, 0.4049], ["O", 0.7873, 0.2708, 0.6074], ["O", 0.6967, 0.6972, 0.6983], ["O", 0.1694, 0.342, 0.8972], ["O", 0.4127, 0.8766, 0.0494], ["Sn", 0.7407, 0.702, 0.4251], ["O", 0.3499, 0.1034, 0.2229], ["Sn", 0.0749, 0.9293, 0.7919], ["Sn", 0.0239, 0.1525, 0.0432], ["O", 0.8934, 0.4065, 0.8304], ["Sn", 0.9756, 0.1303, 0.3798], ["O", 0.8083, 0.8163, 0.5209], ["Sn", 0.666, 0.6997, 0.8811], ["O", 0.7962, 0.5085, 0.1484], ["O", 0.0559, 0.1759, 0.231], ["O", 0.3134, 0.2099, 0.4629], ["Sr", 0.8367, 0.4219, 0.3327], ["O", 0.9558, 0.2946, 0.0325], ["O", 0.0481, 0.0771, 0.8812], ["Sr", 0.8325, 0.9916, 0.9117], ["O", 0.1239, 0.4252, 0.631], ["O", 0.2906, 0.97, 0.5203], ["O", 0.5064, 0.286, 0.1093], ["O", 0.505, 0.7026, 0.8346], ["Sr", 0.5036, 0.7306, 0.1908], ["O", 0.3933, 0.3785, 0.7543], ["O", 0.698, 0.8563, 0.862], ["Sn", 0.0381, 0.6318, 0.293], ["O", 0.6493, 0.085, 0.8699], ["O", 0.5861, 0.8787, 0.6511], ["Sn", 0.7482, 0.8638, 0.6805], ["O", 0.037, 0.8493, 0.9438], ["O", 0.0271, 0.4819, 0.3426], ["O", 0.2881, 0.3906, 0.2286], ["Sr", 0.5063, 0.986, 0.4956], ["O", 0.6872, 0.7412, 0.2655], ["O", 0.3744, 0.7579, 0.6223], ["Sr", 0.0345, 0.4772, 0.9648], ["O", 0.0566, 0.2124, 0.4993]]}, "run_times": ["r²SCAN and HSE06 on the channel's crystal in our DFT code (4 atoms): 11 s on 16 vCPUs (Intel Xeon).", "melt, quench and vibrations of the glass with PET-MAD, 6 runs (105 atoms): 1,059 to 1,743 s each on 4 vCPUs (AMD EPYC, Intel Xeon).", "r²SCAN relaxation of the glass in our DFT code, 6 runs (105 atoms): 160 to 940 s each on 16 vCPUs (AMD EPYC, Intel Xeon).", "levels of the glass in our DFT code, once with HSE06 and twice with dielectric-dependent PBE0, 6 runs (105 atoms): 333 to 503 s each on 16 vCPUs (AMD EPYC).", "melt and quench of the insulator on the channel with PET-MAD, 10 runs (287 atoms): 869 to 1,868 s each on 16 vCPUs (AMD EPYC, Intel Xeon).", "r²SCAN relaxation of the stack in our DFT code, 10 runs (377 atoms): 442 to 875 s each on 16 vCPUs (AMD EPYC, Intel Xeon)."]}